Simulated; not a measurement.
{"formula": "Dy2Cu(SO4)2(TeO3)2", "space_group": "P-1", "property": "orbital make-up of the electronic states", "method": {"name": "r²SCAN+U (U = 3 eV on Cu), with Löwdin's projections of the states", "program": "our DFT code", "known_error": "In our tests on eleven compounds of Cr to Ni, VASP's U, which acts on other orbitals than our DFT code's, gave the d states 1 to 9 points more of the valence edge, in one made the lowest empty state another band's, and moved the d states' centre up by up to 0.4 eV and the anion's p down by up to 0.6 in the five where those were compared, while another choice of orbitals often changes a share by 10 to 60% of itself."}, "notes": ["Our DFT code projects the states on free atoms' orbitals, made orthogonal by Löwdin's method, and our own script averages over energy, so counts and shares are approximate.", "A shell's centre is the mean energy of the middle 80% of its filled states, over all its element's atoms, and its marks are the means around their 10% and 90% points. Its count includes its share of the bonds, so a formally empty shell has one too.", "What a shell has below the lowest energy that is counted, as in the 2s bands of N, O and F, is left out, so its count can be short.", "Energies are from the valence-band top, and states are counted down to −12 eV, or −17 for Te 5s. A shell may have gaps between its marks, so its centre is a mean and needn't be a level. Weight in a distant band can pull a mark far out, and the centre too.", "The U lowers the filled states of the shell that it acts on and raises the empty ones, so these figures depend on its size.", "The shares of the highest filled and the lowest empty state are means over any states that are degenerate with them. Those within 0.3 eV can differ, since a flatter band nearby can outweigh that state.", "The rest of the states lies in shells that aren't named, such as most elements' outer s, or in no orbital, as between the atoms. Most metals' empty p shells aren't projected on, so their neighbours' counts and shares take in part of that weight.", "The d shell of Dy is wide enough to take in part of the neighbours' states, so its weight in the filled states can be too high.", "These states are calculated without spin–orbit coupling, which would split Te 5p.", "The remaining notes are on the crystal's structure and ground state.", "Dy is calculated as trivalent, with its 4f electrons held in the core, so their moment and levels are left out. Its PAW file is pslibrary's, regenerated with an added f projector that was set by agreement with VASP.", "VASP's runs for spin–orbit coupling didn't start from the ground state's filling of the orbitals, and with a U they may have ended in others.", "In our tests on ten oxides and oxychlorides of divalent Cu, the gap in r²SCAN with a U missed measured ones by 0.4 eV on average, and was from 1.0 too narrow to 0.4 too wide.", "The ground state's values with spin–orbit coupling are our DFT code's without it, plus the changes that VASP finds in r²SCAN+U, since our DFT code can't add it with our PAW files that hold 4f electrons in the core.", "r²SCAN+U can choose the wrong magnetic order, or give one to a crystal that really has none."], "caution": "The crystal's structure or ground state is in some doubt; see the notes after the results.", "structure": {"cell": {"a": 5.166, "b": 7.83, "c": 8.11, "alpha": 62.54, "beta": 74.03, "gamma": 85.27}, "sites": [["Dy", "2i", 0.0673, 0.2503, 0.5204], ["Cu", "1a", 0, 0, 0], ["Te", "2i", 0.4915, 0.7274, 0.1539], ["S", "2i", 0.2556, 0.7468, 0.7504], ["O", "2i", 0.1403, 0.7459, 0.9366], ["O", "2i", 0.1452, 0.5843, 0.74], ["O", "2i", 0.1767, 0.9214, 0.5927], ["O", "2i", 0.2517, 0.9274, 0.1579], ["O", "2i", 0.2531, 0.5593, 0.3893], ["O", "2i", 0.2724, 0.1873, 0.7549], ["O", "2i", 0.4488, 0.2606, 0.2865]], "relaxed_in": "r²SCAN+U (U = 3 eV on Cu)", "starting_structure": "a measured one from the Crystallography Open Database"}, "values": {"filled_shells": {"Dy 5d": {"electrons_per_atom": 1.1, "centre_eV": -3.61, "lower_mark_eV": -7.4, "upper_mark_eV": -1.2}, "Cu 3d": {"electrons_per_atom": 9.2, "centre_eV": -2.9, "lower_mark_eV": -5.2, "upper_mark_eV": -0.7}, "Te 5s": {"electrons_per_atom": 1.4, "centre_eV": -7.82, "lower_mark_eV": -9.7, "upper_mark_eV": -0.9}, "Te 5p": {"electrons_per_atom": 1.9, "centre_eV": -3.96, "lower_mark_eV": -5.8, "upper_mark_eV": -0.9}, "S 3p": {"electrons_per_atom": 1.2, "centre_eV": -6.54, "lower_mark_eV": -7.1, "upper_mark_eV": -4.4}, "O 2p": {"electrons_per_atom": 4.9, "centre_eV": -2.89, "lower_mark_eV": -6.7, "upper_mark_eV": -0.7}}, "shares_within_0.3_eV_of_the_valence_band_top_percent": {"O 2p": 69, "Cu 3d": 25, "Te 5p": 1, "Dy 5d": 1, "Te 5s": 1, "the rest": 3}, "shares_within_0.3_eV_of_the_conduction_band_bottom_percent": {"Cu 3d": 67, "O 2p": 25, "Te 5p": 2, "Dy 5d": 1, "the rest": 5}, "shares_of_the_highest_filled_state_percent": {"O 2p": 75, "Cu 3d": 20, "Dy 5d": 1, "Te 5s": 1, "the rest": 3}, "shares_of_the_lowest_empty_state_percent": {"Cu 3d": 67, "O 2p": 25, "Te 5p": 2, "the rest": 5}}, "ground_state": {"method": "r²SCAN+U", "program": "our DFT code", "energy_above_hull_meV_per_atom": 0, "magnetic_order_without_4f_moments": "antiferromagnetic"}, "notes_on_the_results": {"notes": ["The remaining notes are on the crystal's structure and ground state.", "The electrons with a U may settle in several states, and this is the lowest that a search found in this cell."]}, "run_times": {"this_property": ["Our DFT code, r²SCAN+U single point with density of states (42 atoms, 48 k-points, 448-point k-mesh for the density of states, spin-polarised): 4.3 min on 16 vCPUs (AMD EPYC)."]}}